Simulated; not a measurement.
{"formula": "K3Sc3HfS8", "space_group": "R-3m", "property": "refractive index and optical absorption", "method": {"name": "r²SCAN by independent particles, moved to HSE06's gap, without excitons, local fields, phonons or spin–orbit coupling", "program": "dft", "known_error": "In our tests on 54 crystals with direct gaps over 1.2 eV, it missed the refractive index measured below the gap by 3% on average, while Abbe numbers were about a quarter too high, and absorption near the edge was often only half the measured."}, "notes": ["The onsets share the error of HSE06's gap. In our tests on 150 semiconductors to which it gave 1 to 4 eV, HSE06 missed the measured gap by 0.3 eV on average, and was up to about 1 eV too narrow in ionic ones.", "The remaining notes are on the crystal's structure and ground state.", "The gap in r²SCAN is typically 20 to 30% too narrow, by our tests."], "values": {"refractive_index_at_long_wavelengths": 2.29, "electronic_permittivity": 5.24, "refractive_index_at_589_nm": 2.44, "refractive_index_at_589_nm_by_polarisation": {"across c": 2.53, "along c": 2.26}, "birefringence_at_long_wavelengths": 0.193, "birefringence_at_589_nm": 0.269, "abbe_number": null, "onset_of_direct_absorption_at_1_per_μm_eV": 3.37, "onset_above_band_gap_eV": 0.82, "onset_of_direct_absorption_at_10_per_μm_eV": 3.45, "direct_absorption_at_589_nm_per_μm": 0, "efficiency_of_an_ideal_solar_cell_0.5_μm_thick_by_direct_absorption_percent": 3.4}, "structure": {"cell": {"a": 7.529, "c": 22.228}, "sites": [["K", "9d", 0.5, 0, 0.5], ["Sc", "9e", 0.5, 0, 0], ["Hf", "3a", 0, 0, 0], ["S", "6c", 0, 0, 0.2698], ["S", "18h", 0.1644, 0.8356, 0.0634]], "relaxed_in": "r²SCAN", "starting_structure": "a calculated one from the Alexandria database"}, "ground_state": {"method": "r²SCAN", "program": "dft", "energy_above_hull_meV_per_atom": 1, "magnetic_order": "none"}, "notes_on_the_results": {"notes": ["Every transition is moved up by 0.63 eV, which makes the least direct gap 2.55 eV, as in HSE06. That is also its band gap.", "The transition across r²SCAN's least direct gap, at Γ, is weak: its Kane energy 2|p|²/m is 0.01 eV, as a mean over polarisations (0.02 across c and 0.00 along c). That is summed over the 2 transitions within about 0.03 eV of the lowest. The first transition at that point whose mean Kane energy is 1 eV or more lies 0.85 eV higher.", "Direct absorption that is under 1 per μm, but can still matter in a thick piece, begins at the least direct gap of 2.55 eV.", "Some polarisation reaches 1 per μm at 3.36 eV, and at 3.56 eV all of them do, a spread of 0.20 eV. By axis, it is first reached at 3.36 eV across c and 3.56 eV along c.", "Up to 10 eV, the mean ε₂, smoothed by 0.1 eV, has peaks of 9.1 at 3.9 eV, 8.4 at 5.9 eV and 4.7 at 9.1 eV.", "The mean index rises by 0.1447 from 656 to 486 nm, for an Abbe number of 10.0, which doesn't count, since the crystal absorbs at or near those wavelengths.", "Sunlight (AM1.5G) offers 5.6 mA/cm² above the band gap of 2.55 eV, of which a film 500 nm thick on a mirror, with no reflection at its front, absorbs 1.7. With only the radiative loss of a perfect absorber with that gap, a film's efficiency would be 3.4%."]}, "run_times": {"this_property": ["HSE06 single point with band energies (15 atoms, 25 k-points, bands at 2 k-points): 13 s on 16 vCPUs (AMD EPYC).", "r²SCAN single point with independent-particle optics (15 atoms, 4×4×4 k-mesh, 154 bands, k·p interpolation between the k-points): 45 s on 4 vCPUs (AMD EPYC).", "r²SCAN single point with independent-particle optics (15 atoms, 4×4×4 k-mesh, 1 k-point for the optics, 47 empty bands): 12 s on 4 vCPUs (AMD EPYC).", "Together these used 7.3 vCPU-minutes."]}}